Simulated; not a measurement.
{"formula": "Hf5TaFe6", "space_group": "Cmmm", "property": "electric field gradients and quadrupole couplings", "method": {"name": "r²SCAN", "program": "dft", "known_error": "In our tests on 74 crystals, none a known magnet or with a U, 83 quadrupole couplings lay typically 10% from the measured ones, but small ones can be far off, and in four salts with nearly degenerate d orbitals Fe's Mössbauer splittings were mostly 1.6 to 3 times too large."}, "notes": ["The gradients are for atoms at rest. Vzz is the tensor's principal value of largest size. A coupling is the size of eQVzz/h, for the isotope's tabulated quadrupole moment Q (Stone, IAEA, INDC(NDS)-0833, 2021). A site's number counts its element's sites in the structure's order.", "Spin–orbit coupling is left out, which can move the gradients at and beside Hf and Ta. In our tests it moved some heavy elements' by next to nothing, and Bi's in Bi₂Se₃ by over half.", "The gradients are those of the magnetic state, whose order, uneven filling of the orbitals or slight distortion can give a site a gradient or an asymmetry that the structure's symmetry forbids. Where it makes a site's atoms differ, the largest is given. An NQR line leaves out the hyperfine field of that order, which would split it.", "The remaining notes are on the crystal's structure and ground state.", "r²SCAN puts the magnetic metals Cr, Fe and Co too low in energy beside many of their compounds, so one that has been made can seem unstable, most of all where that element is among its competing phases.", "r²SCAN can give a metal moments that are too large, or that the real one lacks, and can choose the wrong order."], "caution": "Some of these results are doubtful; see the notes after them.", "values": {"sites": {"Hf1": {"Vzz_1e21_V_per_m2": 2.0, "asymmetry": 0.54, "Vzz_axis": "along a", "isotope": "177Hf", "quadrupole_coupling_size_MHz": 163, "highest_NQR_line_MHz": 33.8}, "Hf2": {"Vzz_1e21_V_per_m2": 3.22, "asymmetry": 0.51, "Vzz_axis": "along c", "isotope": "177Hf", "quadrupole_coupling_size_MHz": 262, "highest_NQR_line_MHz": 54.7}, "Hf3": {"Vzz_1e21_V_per_m2": 5.46, "asymmetry": 0.1, "Vzz_axis": "along c", "isotope": "177Hf", "quadrupole_coupling_size_MHz": 445, "highest_NQR_line_MHz": 95.2}, "Ta": {"Vzz_1e21_V_per_m2": 3.35, "asymmetry": 0.5, "isotope": "181Ta", "quadrupole_coupling_size_MHz": 257, "highest_NQR_line_MHz": 53.6}, "Fe1": {"Vzz_1e21_V_per_m2": null}, "Fe2": {"Vzz_1e21_V_per_m2": -0.59, "asymmetry": 0.15}}}, "structure": {"cell": {"a": 4.439, "b": 13.315, "c": 6.185}, "sites": [["Hf", "2a", 0, 0, 0], ["Hf", "4i", 0, 0.3331, 0], ["Hf", "4j", 0, 0.3338, 0.5], ["Ta", "2d", 0, 0, 0.5], ["Fe", "4l", 0, 0.5, 0.2575], ["Fe", "8n", 0, 0.1631, 0.2537]], "relaxed_in": "r²SCAN", "starting_structure": "a calculated one from the Alexandria database"}, "ground_state": {"method": "r²SCAN", "program": "dft", "energy_above_hull_meV_per_atom": 73, "magnetic_order": "antiferromagnetic"}, "notes_on_the_results": {"notes": ["In 10²¹ V/m², Vzz comes out as +0.11 (asymmetry 0.76) at Fe1. That isn't given as a value, since it changes much with the k-points.", "At Hf1, a coarser mesh of k-points changes the gradient by 5%.", "At Ta and Fe2, a coarser mesh of k-points may change the gradient by up to a quarter, or by 0.04 × 10²¹ V/m² where it is small."]}, "run_times": {"this_property": ["r²SCAN single point with electric field gradients, 2 runs (12 atoms, spin-polarised): 2.5 min (480 k-points) and 4.5 min (1,050 k-points) on 16 vCPUs (AMD EPYC)."]}}